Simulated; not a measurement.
{"material": "amorphous La₅₁Al₃₄Zr₁₅ oxide", "nominal_atomic_percent": {"Al": 13.2, "La": 19.81, "O": 61.17, "Zr": 5.83}, "how_its_cells_were_made": "The learned potential PET-MAD-S 1.6 cooled 6 melts of about 101 atoms (starting temperature 3500 to 4100 K) at 76 to 89 K/ps, with its pressure corrected to DFT's, to 45% of their starting temperature, and then to 300 K in a few ps. VASP, in r²SCAN+rVV10 without spin, then relaxed each glass's atoms and volume at 0 K. Springs kept the hot anions from pairing. So fast a quench leaves more disorder than a real glass has, and the composition may really crystallise or unmix.", "cell": "Number 4 of 6. One cell's values scatter about the glass's.", "atoms_in_the_cell": {"Al": 13, "La": 19, "O": 60, "Zr": 6}, "structure": {"method": "A learned potential's quench, last relaxed in r²SCAN+rVV10 by our DFT code.", "cubic_cell_side_angstrom": 11.231, "positions_angstrom": {"Al": [[0.01, 8.96, 4.42], [2.77, 1.53, 3.73], [8.9, 3.0, 1.12], [10.84, 0.78, 3.73], [10.39, 9.48, 1.76], [3.42, 5.97, 10.36], [4.71, 5.26, 7.73], [4.05, 4.34, 4.78], [4.56, 0.92, 1.58], [6.98, 7.34, 8.37], [4.39, 3.43, 11.22], [6.49, 10.47, 8.07], [8.91, 8.0, 10.83]], "La": [[3.83, 9.74, 3.81], [6.45, 2.91, 3.15], [8.08, 8.97, 5.56], [0.89, 1.47, 0.65], [2.24, 6.94, 2.17], [7.2, 1.49, 10.18], [6.98, 5.3, 11.04], [9.14, 6.33, 2.87], [5.33, 8.85, 11.22], [1.25, 11.21, 6.72], [10.66, 6.76, 7.74], [11.1, 5.08, 0.23], [7.58, 10.66, 2.44], [7.81, 4.89, 6.24], [4.91, 1.47, 6.33], [1.47, 8.9, 10.29], [0.24, 4.01, 4.47], [1.93, 3.46, 8.12], [2.17, 6.95, 5.68]], "O": [[10.09, 8.47, 9.62], [7.54, 6.82, 4.65], [1.82, 6.37, 10.98], [4.37, 3.96, 6.55], [5.84, 3.35, 10.24], [5.45, 0.56, 8.58], [7.87, 1.6, 1.4], [8.75, 3.47, 10.62], [10.58, 0.0, 2.12], [0.16, 5.66, 2.56], [3.56, 4.88, 9.0], [7.7, 10.43, 9.33], [0.05, 2.12, 7.42], [8.36, 7.3, 7.3], [9.24, 6.43, 0.32], [9.5, 4.68, 7.99], [3.08, 2.4, 10.63], [5.1, 0.17, 0.07], [4.02, 2.69, 4.18], [1.93, 7.64, 8.21], [1.06, 1.89, 3.57], [5.55, 0.42, 2.94], [4.26, 6.68, 6.83], [9.44, 4.93, 4.7], [8.28, 2.01, 7.91], [3.68, 8.72, 1.42], [9.94, 0.97, 10.0], [2.53, 5.04, 4.29], [5.58, 4.97, 4.13], [4.22, 5.12, 0.44], [2.95, 0.67, 2.2], [6.23, 9.02, 3.79], [3.2, 9.29, 6.27], [0.52, 10.24, 8.58], [8.48, 11.04, 4.37], [9.86, 8.73, 3.32], [0.41, 3.45, 9.9], [0.17, 10.67, 4.71], [3.96, 7.36, 3.89], [7.35, 7.57, 10.07], [7.96, 4.31, 1.89], [7.01, 2.49, 5.44], [1.94, 11.18, 10.68], [8.88, 9.28, 0.81], [6.36, 5.67, 8.23], [3.73, 9.76, 9.42], [0.45, 8.57, 1.11], [9.91, 1.94, 4.71], [2.96, 1.31, 7.89], [4.42, 7.29, 9.83], [3.1, 0.46, 5.08], [0.91, 5.13, 6.65], [10.59, 3.09, 1.5], [1.57, 8.44, 3.84], [6.79, 11.02, 6.42], [10.91, 8.0, 5.83], [6.02, 8.76, 7.86], [4.88, 2.63, 1.46], [6.52, 6.98, 1.62], [9.46, 10.73, 6.99]], "Zr": [[3.61, 0.58, 9.72], [3.82, 8.38, 7.91], [5.87, 6.99, 3.49], [9.79, 10.5, 8.94], [9.95, 2.85, 8.78], [8.52, 1.13, 5.98]]}}, "density": {"method": "The volume that VASP's r²SCAN+rVV10 gave after the learned potential's quench.", "known_error": "It was 4% from the measured density (root mean square) in 45 oxide glasses and dense films.", "g_per_cm3": 5.27}, "thermal_conductivity": {"method": "Calculated by the harmonic theory of Allen and Feldman, in r²SCAN+rVV10 without spin, by our plane-wave PAW DFT code. That relaxed the cell's atoms again at its volume, to 0.003 eV/Å, and found its force constants by perturbation theory, at 500 eV and Γ. They were interpolated to 4×4×4 wavevectors, with the long-ranged forces of the Born charges. A mode's diffusivity sums its couplings to the others by the heat flux, and we gave that sum's delta function a Gaussian's standard deviation of 1 meV, which is four spacings of the lower half of the modes. The modes have Bose–Einstein statistics, and the structure is frozen at every temperature. Anharmonicity, the long free paths of sound waves, any electrons' heat and a film's interfaces are left out.", "known_error": "It usually reads low, and it failed its check on films. For about 55 bulk oxide glasses at room temperature, it gave a median 0.8 of the measured value, and 0.65 to 1.1 for eight in ten. About a quarter of those were measured as diffusivities, which we multiplied by our own heat capacities. For 19 oxide and nitride films the median was 0.8 too, but that range was 0.5 to 1.6, and it predicted the changes between one laboratory's films no better than assuming none. In–Zn and In–Ga–Zn oxides read 0.45 to 0.75, and no oxide of Hf or Zr could be checked. Other temperatures are nearly unchecked, and the cold values can be much lower still, as Si₃N₄'s was at 100 K.", "at_300_k_w_per_m_k": 0.769, "along_x_y_and_z_at_300_k_w_per_m_k": [0.736, 0.791, 0.779], "by_temperature_w_per_m_k": {"100 K": 0.39, "150 K": 0.538, "200 K": 0.644, "250 K": 0.717, "300 K": 0.769, "400 K": 0.833, "500 K": 0.868, "600 K": 0.889}}, "dielectric_response": {"method": "Perturbation theory in r²SCAN+rVV10 by our DFT code, on a shifted 2×2×2 mesh, with the ions' part from the harmonic modes at Γ. One soft mode can dominate that part in a cell.", "known_error": "These weren't themselves checked against measurements. In 356 oxide cells both constants were a median 2% above those of a method in VASP, whose static constant erred by about 25% against measured oxides. That one was 1.6 to 1.8 times too high for five of nine films with much La or Zr, and only 0.4 to 0.6 of the four highest measured constants, those of Nb₂O₅, SrTa₂O₆, LaLuO₃ and a bismuth borate.", "electronic_dielectric_constant": 3.82, "static_dielectric_constant": 22.3, "mean_born_charges_e": {"Al": 2.7, "La": 4.06, "O": -2.35, "Zr": 4.75}}, "run_times": ["r²SCAN+rVV10 relaxation, perturbation theory with a field and Allen–Feldman sums in our DFT code (98 atoms): 540 s on 16 vCPUs (AMD EPYC)."]}